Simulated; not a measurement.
{"formula": "ZnSnAsP", "space_group": "Cc", "property": "Bader charges", "method": {"name": "r²SCAN, with Bader's analysis of the density", "program": "our DFT code", "known_error": "In our tests on over 100 crystals, our DFT code's and VASP's mean charges of an element differed by 0.01 e in the median, and by about 0.3 e at most, in perchlorates, where our DFT code's match a calculation with all the electrons."}, "notes": ["A Bader charge is not an oxidation state: in a salt it's usually smaller, and in an alloy it also counts how the atoms share the space.", "Our own script averages the atoms' charges, and gives any maximum of the density on a bond between two like atoms of a non-metal or metalloid to those atoms.", "The values leave out spin–orbit coupling."], "values": {"mean_charges_e": {"Zn": 0.63, "Sn": 0.93, "As": -0.71, "P": -0.85}, "mean_basin_volumes_Å3": {"Zn": 15.5, "Sn": 23.3, "As": 29.5, "P": 27.3}}, "structure": {"cell": {"a": 8.142, "b": 8.142, "c": 7.057, "beta": 125.21}, "sites": [["Zn", "4a", 0, 0.1351, 0], ["Sn", "4a", 0.0123, 0.3784, 0.5003], ["As", "4a", 0.1202, 0.1117, 0.7502], ["P", "4a", 0.1429, 0.3656, 0.2503]], "relaxed_in": "r²SCAN", "starting_structure": "a calculated one from the Open Quantum Materials Database"}, "ground_state": {"method": "r²SCAN", "program": "our DFT code", "energy_above_hull_meV_per_atom": 2, "magnetic_order": "none"}, "notes_on_the_results": {"notes": ["The remaining notes are on the crystal's structure and ground state.", "At its size, the gap in r²SCAN is typically 20 to 40% too narrow, by our tests, and can be under half the real one."]}, "run_times": {"this_property": ["Our DFT code, r²SCAN single point with Bader charges (8 atoms, 200 k-points): 33 s on 4 vCPUs (AMD EPYC)."]}}